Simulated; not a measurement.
{"formula": "Ba2Mg6ZnGa", "space_group": "R-3m", "property": "relaxed structure and formation energy", "method": {"name": "r²SCAN", "program": "dft", "known_error": "On alloys and other crystals with few anions or none in our tests, it missed measured formation enthalpies by 0.05 eV per atom and volumes by 1.5% on average. Its competing phases and elements may have used any of our builds. Put on one zero, their energies agreed within 0.13 meV per atom in nine of ten, but about one magnetic run in fifty ended in another state."}, "notes": ["A learned potential took the relaxation's first steps, and DFT finished it. No distortion of lower symmetry was looked for, except any that an order of spins or orbitals brings, so the crystal may be unstable against one.", "The hull is built from a list of measured and predicted phases of these elements, in the same method. Most of those were relaxed by a learned potential and then loosely by DFT, which in a few left the potential's cell as it was.", "The states at the Fermi level are averaged over about 0.1 eV.", "Our list of phases has no other structure of this formula, so none was compared."], "structure": {"cell": {"a": 7.264, "c": 18.84}, "sites": [["Ba", "6c", 0, 0, 0.2101], ["Mg", "18h", 0.1391, 0.8609, 0.6152], ["Zn", "3a", 0, 0, 0], ["Ga", "3b", 0, 0, 0.5]], "relaxed_in": "r²SCAN", "before_relaxation": {"source": "a calculated one from the Alexandria database", "space_group": "R-3m", "cell": {"a": 7.312, "c": 18.861}, "sites": [["Ba", "6c", 0, 0, 0.2095], ["Mg", "18h", 0.1391, 0.8609, 0.615], ["Zn", "3a", 0, 0, 0], ["Ga", "3b", 0, 0, 0.5]]}}, "values": {"formation_energy_eV_per_atom": -0.119, "energy_above_hull_meV_per_atom": 71, "cohesive_energy_eV_per_atom": 1.98, "band_gap_eV": 0.0, "states_at_fermi_level_per_eV_per_atom": 0.36, "unenhanced_sommerfeld_coefficient_mJ_per_K2_per_mol_of_atoms": 0.84, "density_g_per_cm3": 3.22, "volume_Å3_per_atom": 28.69, "magnetic_order": "none", "dimensions_of_bonding": 3, "is_polar": false, "nearest_neighbours_Å": {"Mg–Zn": 2.63, "Mg–Ga": 2.79, "Ba–Mg": 3.73}, "neighbours": {"Ba": "12 Mg (3 at 3.73, 3 at 3.86 and 6 at 3.89 Å), 1 Zn at 3.96 Å, 3 Ga at 4.27 Å and 3 Ba at 4.50 Å", "Mg": "1 Zn at 2.63 Å, 1 Ga at 2.79 Å, 4 Mg (2 at 3.03 and 2 at 3.12 Å) and 4 Ba (1 at 3.73, 1 at 3.86 and 2 at 3.89 Å)", "Zn": "6 Mg at 2.63 Å and 2 Ba at 3.96 Å", "Ga": "6 Mg at 2.79 Å"}, "lowest_mixture_of_other_formulas": [{"formula": "BaMg9Zn2", "space_group": "I4_1/amd", "share_of_atoms": 0.523, "formation_energy_eV_per_atom": -0.113, "structure_is_from": "Alexandria"}, {"formula": "BaMgGa", "space_group": "P4/nmm", "share_of_atoms": 0.3, "formation_energy_eV_per_atom": -0.372, "structure_is_from": "OQMD"}, {"formula": "BaMg2", "space_group": "P6_3/mmc", "share_of_atoms": 0.162, "formation_energy_eV_per_atom": -0.097, "structure_is_from": "the Materials Project"}, {"formula": "BaZn5", "space_group": "Cmcm", "share_of_atoms": 0.015, "formation_energy_eV_per_atom": -0.26, "structure_is_from": "the Materials Project"}], "energy_above_that_mixture_meV_per_atom": 71}, "notes_on_the_results": {"notes": ["The formation energy is relative to bcc Ba, hcp Mg, hcp Zn and α-Ga.", "No lower state came from starting with parallel or opposed spins."]}, "run_times": {"relaxation_and_ground_state": ["The learned potential PET-MAD, first guess at the structure, which DFT may not use (10 atoms): 17 s on 4 vCPUs (AMD EPYC).", "r²SCAN single point, 7 runs (10 atoms): from 6 s (128 k-points, light settings) to 25 s (5×5×5 k-mesh, spin-polarised, light settings) on 4 vCPUs (Intel Xeon), summing to 89 s.", "r²SCAN single point, 3 runs (20 atoms, 64 k-points, spin-polarised, light settings): 9 to 16 s each on 16 vCPUs (Intel Xeon), summing to 37 s.", "r²SCAN relaxation (10 atoms, 162 k-points, 5 steps): 8 s on 16 vCPUs (Intel Xeon).", "r²SCAN single point with band energies (10 atoms, 196 k-points, bands at 101 k-points): 11 s on 16 vCPUs (Intel Xeon).", "Together these used 22 vCPU-minutes."]}}